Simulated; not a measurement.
{"material": "Sc₅Si₃ on GaAs(001)", "family": "metallic compounds on III–V and II–VI semiconductors", "design": {"semiconductor": "GaAs", "face": "(001)", "contact": "Sc5Si3"}, "name": "Sc₅Si₃ on GaAs(001)", "semiconductor": "GaAs", "semiconductor_face": "(001)", "contact": "Sc5Si3", "contact_structure": "Mn₅Si₃ type", "contact_space_group": "P6_3/mcm", "spin": "none, so any magnetic order is left out", "terminating_element": null, "segregated_element": null, "method": "Periodic cells of alternating semiconductor and contact, each with two interfaces and its own orientation of the contact, which takes the strain. The learned potential PET-MAD chose each cell's endings and arrangement. Our DFT code then relaxed all but the semiconductor's middle in r²SCAN (PAW, 480 eV). A barrier joins r²SCAN's Fermi level to the bulk's HSE06 band edges through the electrostatic potential in that middle, with spin–orbit coupling in the valence edge. It and the interface energy are means of the cell's two interfaces. The interface energy is against the bulk semiconductor and the strained contact, whose strain energy is the learned potential's, at the chemical potentials given, which are in the middle of any range that is left free, and against the pure element for any added atoms. That with no reservoir has each cell at the potentials that favour it least, of those that the two crystals allow. A relaxation has settled once its forces are under 0.12 eV/Å and the next step promises under 0.03 eV, or once they are under 0.35 eV/Å and two steps have gained under 0.03 eV.", "check_against_measurements": {"summary": "This method failed its comparison with measurements on such contacts. Against 47 published barriers of cleanly laid contacts on III–V crystals, nearly all pure metals and two on an antimony-covered face, it was 0.30 eV off (root mean square), and 0.19 eV too low on average. The difference between two contacts on one crystal was 0.22 eV off, which is worse than the 0.17 eV of predicting none, though the difference between two semiconductors under one metal did beat that. These compounds, the ordered alloys and interface energies are unchecked. So these values are this method's, and aren't known to be a real contact's.", "properties": {}}, "notes": ["arsenic's chemical potential is against its layers as r²SCAN relaxed them, which lie much further apart than in grey arsenic", "every interface is clean and at 0 K; the search lets the outer 3 to 4 Å of each crystal mix, which for a reactive metal can take up most or all of the contact, as that may be only 11 Å thick", "the search is short and can miss the lowest arrangement, and the barriers have no image lowering or band bending", "the k-mesh is shifted to leave out the zone's centre, so states at a band's very edge aren't sampled; a negative barrier means that the Fermi level lies in the band, and its size is rough", "VASP supplied the band edges' small steps from the k-mesh to the true extrema, and the spin–orbit shift"], "caution": "Some of these results are doubtful; see the notes after them.", "electron_barrier_eV": 0.51, "hole_barrier_eV": 0.72, "hse06_band_gap_eV": 1.23, "interface_energy_J_per_m2": -0.51, "interface_energy_with_no_reservoir_J_per_m2": 0.54, "values_are": "means over the cells", "cells_without_a_result": 0, "barrier_standard_error_eV": 0.24, "barrier_standard_error_is": "from the difference between a cell's two interfaces", "chemical_potentials_against_the_elements_eV": {"Ga": -0.45, "As": -0.45, "Sc": -0.67, "Si": -1.11}, "cells": [{"contact_face": "(10-10)", "contact_strains_percent": [3.1, 1.7], "area_angstrom2": 96.5, "formula": "As55Ga48Sc41Si16", "electron_barrier_eV": 0.51, "hole_barrier_eV": 0.72, "interface_energy_J_per_m2": -0.51, "rough_electron_barriers_at_the_semiconductors_upper_and_lower_faces_from_the_field_in_its_middle_eV": [0.27, 0.75], "k_mesh": [4, 2, 1], "largest_force_eV_per_angstrom": 0.06, "relaxation_settled": true, "thickest_mixed_layer_angstrom": 2.5, "contact_atoms": 57, "contact_atoms_over_3.6_angstrom_from_the_semiconductors": 27, "structure_from_the_learned_potential": {"lattice_angstrom": [[8.019, 0.0, 0.0], [0.0, 12.029, 0.0], [2.993, 5.116, 36.333]], "species": ["Sc", "Sc", "Si", "Si", "Sc", "Sc", "Si", "Si", "Sc", "Sc", "Sc", "Sc", "Sc", "Sc", "Sc", "As", "As", "As", "As", "Sc", "As", "As", "Sc", "Ga", "Ga", "Ga", "Ga", "Ga", "Ga", "As", "As", "As", "As", "As", "As", "Ga", "Ga", "Ga", "Ga", "Ga", "Ga", "As", "As", "As", "As", "As", "As", "Ga", "Ga", "Ga", "Ga", "Ga", "Ga", "As", "As", "As", "As", "As", "As", "Ga", "Ga", "Ga", "Ga", "Ga", "Ga", "As", "As", "As", "As", "As", "As", "Ga", "Ga", "Ga", "Ga", "Ga", "Ga", "As", "As", "As", "As", "As", "As", "Ga", "Ga", "Ga", "Ga", "Ga", "Ga", "As", "As", "As", "As", "As", "As", "Ga", "Ga", "Ga", "Ga", "Ga", "Ga", "As", "As", "As", "As", "As", "As", "Ga", "Ga", "Ga", "Ga", "Ga", "Ga", "As", "As", "Sc", "As", "As", "As", "Sc", "Sc", "Sc", "Sc", "Sc", "Sc", "Sc", "As", "As", "Sc", "Si", "Si", "Si", "Sc", "Sc", "Sc", "Si", "Sc", "Sc", "Sc", "Sc", "Sc", "Sc", "Sc", "Sc", "Si", "Si", "Si", "Si", "Si", "Si", "Si", "Si", "Sc", "Sc", "Sc", "Sc", "Sc", "Sc", "Sc", "Sc"], "cartesian_positions_angstrom": [[5.041, 11.866, -15.109], [1.083, 8.793, -15.051], [6.228, 8.736, -15.037], [7.941, 11.774, -15.025], [1.104, 2.665, -15.017], [5.074, 5.693, -14.981], [7.962, 5.618, -14.933], [6.219, 2.741, -14.922], [3.942, 9.148, -13.586], [2.177, 5.355, -13.336], [2.037, 11.859, -13.253], [4.171, 2.58, -12.897], [6.947, 10.262, -12.751], [7.15, 7.226, -12.738], [7.078, 1.156, -12.671], [4.654, 11.843, -12.538], [1.431, 9.21, -12.47], [4.719, 5.382, -12.342], [1.459, 2.516, -12.351], [7.15, 4.14, -12.408], [5.273, 8.678, -11.407], [0.767, 5.869, -11.154], [2.864, 7.621, -10.903], [0.594, 11.058, -10.715], [5.49, 2.223, -10.302], [2.798, 2.12, -10.078], [5.044, 6.088, -9.698], [6.475, 10.022, -9.706], [2.353, 5.828, -9.092], [1.932, 0.066, -8.871], [5.922, 0.172, -8.724], [5.913, 4.025, -8.608], [2.066, 8.18, -8.414], [6.125, 7.989, -8.371], [2.013, 3.686, -8.298], [7.976, 0.132, -7.272], [3.964, 11.973, -7.254], [7.893, 3.985, -7.105], [4.073, 8.078, -7.014], [4.057, 3.922, -6.973], [0.077, 8.015, -6.982], [4.008, 1.893, -5.664], [4.022, 6.005, -5.658], [4.007, 10.078, -5.666], [7.992, 2.004, -5.678], [8.031, 5.978, -5.655], [8.022, 10.121, -5.728], [6.015, 10.024, -4.253], [6.015, 2.005, -4.253], [6.015, 6.015, -4.253], [2.005, 10.024, -4.253], [2.005, 2.005, -4.253], [2.005, 6.015, -4.253], [6.015, 0.0, -2.835], [6.015, 4.01, -2.835], [6.015, 8.019, -2.835], [2.005, 12.029, -2.835], [2.005, 4.01, -2.835], [2.005, 8.019, -2.835], [0.0, 8.019, -1.418], [0.0, 0.0, -1.418], [0.0, 4.01, -1.418], [4.01, 8.019, -1.418], [4.01, 0.0, -1.418], [4.01, 4.01, -1.418], [0.0, 10.024, 0.0], [0.0, 2.005, 0.0], [0.0, 6.015, 0.0], [4.01, 10.024, 0.0], [4.01, 2.005, 0.0], [4.01, 6.015, 0.0], [2.005, 6.015, 1.418], [2.005, 10.024, 1.418], [2.005, 2.005, 1.418], [6.015, 6.015, 1.418], [6.015, 10.024, 1.418], [6.015, 2.005, 1.418], [2.005, 8.019, 2.835], [2.005, 12.029, 2.835], [2.005, 4.01, 2.835], [6.015, 8.019, 2.835], [6.015, 12.029, 2.835], [6.015, 4.01, 2.835], [4.01, 4.01, 4.253], [4.01, 8.019, 4.253], [4.01, 0.0, 4.253], [8.019, 4.01, 4.253], [8.019, 8.019, 4.253], [8.019, 0.0, 4.253], [4.027, 6.002, 5.646], [3.99, 10.028, 5.684], [3.947, 2.008, 5.763], [8.083, 6.029, 5.656], [8.025, 10.015, 5.672], [8.006, 2.002, 5.689], [6.048, 6.08, 6.988], [6.013, 10.055, 7.055], [6.016, 2.009, 7.102], [2.066, 6.024, 7.093], [1.99, 9.972, 7.115], [1.902, 1.978, 7.225], [6.203, 4.112, 8.423], [6.087, 8.054, 8.459], [2.176, 7.965, 8.56], [5.954, -0.012, 8.549], [1.725, 11.914, 8.611], [1.88, 4.086, 8.651], [4.131, 4.211, 9.594], [0.08, 7.377, 9.687], [3.823, 0.043, 9.767], [4.239, 8.014, 10.074], [7.876, 4.915, 10.124], [7.771, 11.644, 10.212], [4.132, 2.157, 10.932], [4.474, 5.626, 11.634], [1.983, 4.043, 11.748], [0.385, 1.597, 11.821], [0.505, 8.52, 11.861], [3.676, 10.793, 11.965], [6.056, 9.383, 12.075], [6.248, 3.4, 12.042], [5.969, 0.411, 12.406], [7.167, 6.22, 12.572], [3.106, 7.936, 12.574], [0.956, 10.944, 12.742], [2.994, 1.258, 13.048], [1.654, 6.274, 14.014], [2.16, 3.276, 14.314], [4.121, 5.015, 14.385], [5.284, 7.877, 14.442], [6.897, 10.893, 14.538], [5.355, 2.094, 14.557], [0.058, 1.737, 14.564], [4.012, 10.598, 14.606], [0.106, 8.344, 14.6], [6.737, 4.31, 14.589], [1.012, 4.786, 16.177], [1.1, 10.95, 16.191], [3.022, 7.745, 16.097], [3.091, 1.77, 16.268], [6.068, 6.334, 16.681], [6.035, 0.329, 16.762], [6.056, 9.354, 16.886], [6.044, 3.314, 16.966], [3.636, 4.869, 17.195], [3.65, 10.864, 17.259], [0.454, 7.845, 17.247], [0.49, 1.775, 17.256], [7.641, 4.923, 18.604], [7.649, 10.876, 18.676], [4.481, 7.802, 18.63], [4.483, 1.747, 18.669], [2.046, 9.33, 19.054], [2.075, 3.34, 19.036], [2.046, 6.357, 19.058], [2.076, 0.295, 19.128], [7.022, 7.864, 19.742], [7.044, 1.771, 19.659], [5.097, 4.866, 19.684], [5.106, 10.86, 19.726]]}, "structure_relaxed_in_r2scan": {"lattice_angstrom": [[8.019, 0.0, 0.0], [0.0, 12.029, 0.0], [2.977, 5.111, 36.313]], "species": ["Sc", "Sc", "Si", "Si", "Sc", "Sc", "Si", "Si", "Sc", "Sc", "Sc", "Sc", "Sc", "Sc", "Sc", "As", "As", "As", "As", "Sc", "As", "As", "Sc", "Ga", "Ga", "Ga", "Ga", "Ga", "Ga", "As", "As", "As", "As", "As", "As", "Ga", "Ga", "Ga", "Ga", "Ga", "Ga", "As", "As", "As", "As", "As", "As", "Ga", "Ga", "Ga", "Ga", "Ga", "Ga", "As", "As", "As", "As", "As", "As", "Ga", "Ga", "Ga", "Ga", "Ga", "Ga", "As", "As", "As", "As", "As", "As", "Ga", "Ga", "Ga", "Ga", "Ga", "Ga", "As", "As", "As", "As", "As", "As", "Ga", "Ga", "Ga", "Ga", "Ga", "Ga", "As", "As", "As", "As", "As", "As", "Ga", "Ga", "Ga", "Ga", "Ga", "Ga", "As", "As", "As", "As", "As", "As", "Ga", "Ga", "Ga", "Ga", "Ga", "Ga", "As", "As", "Sc", "As", "As", "As", "Sc", "Sc", "Sc", "Sc", "Sc", "Sc", "Sc", "As", "As", "Sc", "Si", "Si", "Si", "Sc", "Sc", "Sc", "Si", "Sc", "Sc", "Sc", "Sc", "Sc", "Sc", "Sc", "Sc", "Si", "Si", "Si", "Si", "Si", "Si", "Si", "Si", "Sc", "Sc", "Sc", "Sc", "Sc", "Sc", "Sc", "Sc"], "cartesian_positions_angstrom": [[5.046, 11.882, -15.108], [1.075, 8.845, -15.048], [6.246, 8.77, -15.041], [7.94, 11.774, -15.02], [1.14, 2.676, -15.002], [5.097, 5.674, -14.977], [7.961, 5.577, -14.917], [6.251, 2.797, -14.915], [3.957, 9.169, -13.576], [2.182, 5.34, -13.315], [2.061, 11.871, -13.302], [4.15, 2.596, -13.029], [6.946, 10.271, -12.773], [7.185, 7.245, -12.762], [7.083, 1.168, -12.721], [4.675, 11.861, -12.52], [1.465, 9.252, -12.472], [4.729, 5.435, -12.322], [1.452, 2.539, -12.328], [7.164, 4.177, -12.451], [5.267, 8.687, -11.403], [0.784, 5.892, -11.128], [2.817, 7.681, -10.878], [0.588, 11.071, -10.716], [5.429, 2.194, -10.347], [2.783, 2.125, -10.083], [5.038, 6.094, -9.677], [6.487, 10.008, -9.724], [2.39, 5.831, -9.101], [1.918, 0.07, -8.858], [5.898, 0.16, -8.723], [5.914, 4.007, -8.626], [2.048, 8.186, -8.388], [6.127, 7.979, -8.352], [2.019, 3.692, -8.295], [7.957, 0.134, -7.285], [3.951, 11.965, -7.261], [7.895, 3.985, -7.12], [4.071, 8.072, -7.008], [4.07, 3.911, -6.974], [0.068, 8.009, -6.96], [4.006, 1.882, -5.658], [4.022, 6.0, -5.652], [4.005, 10.077, -5.656], [7.989, 2.004, -5.678], [8.032, 5.97, -5.645], [8.021, 10.127, -5.718], [6.015, 10.024, -4.253], [6.015, 2.005, -4.253], [6.015, 6.015, -4.253], [2.005, 10.024, -4.253], [2.005, 2.005, -4.253], [2.005, 6.015, -4.253], [6.015, 0.0, -2.835], [6.015, 4.01, -2.835], [6.015, 8.019, -2.835], [2.005, 12.029, -2.835], [2.005, 4.01, -2.835], [2.005, 8.019, -2.835], [0.0, 8.019, -1.418], [0.0, 0.0, -1.418], [0.0, 4.01, -1.418], [4.01, 8.019, -1.418], [4.01, 0.0, -1.418], [4.01, 4.01, -1.418], [0.0, 10.024, 0.0], [0.0, 2.005, 0.0], [0.0, 6.015, 0.0], [4.01, 10.024, 0.0], [4.01, 2.005, 0.0], [4.01, 6.015, 0.0], [2.005, 6.015, 1.418], [2.005, 10.024, 1.418], [2.005, 2.005, 1.418], [6.015, 6.015, 1.418], [6.015, 10.024, 1.418], [6.015, 2.005, 1.418], [2.005, 8.019, 2.835], [2.005, 12.029, 2.835], [2.005, 4.01, 2.835], [6.015, 8.019, 2.835], [6.015, 12.029, 2.835], [6.015, 4.01, 2.835], [4.01, 4.01, 4.253], [4.01, 8.019, 4.253], [4.01, 0.0, 4.253], [8.019, 4.01, 4.253], [8.019, 8.019, 4.253], [8.019, 0.0, 4.253], [4.036, 6.005, 5.639], [3.986, 10.028, 5.682], [3.946, 2.013, 5.751], [8.087, 6.024, 5.65], [8.016, 10.014, 5.665], [8.006, 2.005, 5.691], [6.057, 6.07, 6.993], [6.009, 10.035, 7.063], [6.005, 1.996, 7.109], [2.073, 6.029, 7.085], [1.978, 9.982, 7.114], [1.91, 1.991, 7.233], [6.196, 4.099, 8.423], [6.08, 8.034, 8.47], [2.16, 7.976, 8.54], [5.94, -0.032, 8.536], [1.716, 11.926, 8.598], [1.886, 4.103, 8.644], [4.14, 4.221, 9.629], [0.089, 7.368, 9.716], [3.816, 0.007, 9.789], [4.2, 8.016, 10.06], [7.875, 4.9, 10.119], [7.753, 11.657, 10.208], [4.144, 2.133, 10.917], [4.492, 5.641, 11.661], [1.992, 4.069, 11.802], [0.382, 1.609, 11.814], [0.488, 8.505, 11.859], [3.66, 10.781, 11.967], [6.05, 9.37, 12.101], [6.224, 3.395, 12.054], [5.936, 0.416, 12.489], [7.173, 6.195, 12.649], [3.14, 7.973, 12.614], [0.941, 10.944, 12.727], [2.985, 1.237, 13.039], [1.674, 6.247, 13.942], [2.162, 3.253, 14.295], [4.117, 4.996, 14.425], [5.292, 7.888, 14.445], [6.901, 10.874, 14.531], [5.351, 2.14, 14.562], [0.052, 1.748, 14.543], [4.015, 10.573, 14.596], [0.136, 8.336, 14.598], [6.742, 4.309, 14.617], [1.046, 4.818, 16.123], [1.109, 10.962, 16.183], [3.035, 7.734, 16.096], [3.06, 1.767, 16.256], [6.079, 6.344, 16.654], [6.012, 0.334, 16.697], [6.068, 9.364, 16.894], [6.038, 3.323, 16.991], [3.629, 4.909, 17.184], [3.648, 10.871, 17.24], [0.467, 7.838, 17.216], [0.494, 1.728, 17.238], [7.645, 4.947, 18.588], [7.64, 10.915, 18.67], [4.49, 7.793, 18.632], [4.486, 1.736, 18.666], [2.047, 9.337, 19.009], [2.068, 3.345, 18.988], [2.04, 6.377, 19.068], [2.082, 0.292, 19.143], [7.028, 7.864, 19.73], [7.046, 1.741, 19.625], [5.104, 4.891, 19.67], [5.099, 10.871, 19.705]]}}], "notes_on_the_results": {"notes": ["in cell 1 the two interfaces together are rich in the semiconductor's anions, as the search could choose among a face's endings and add atoms; a real contact with fewer to draw on could have another barrier", "in its cell the two crystals have mixed, so the interface isn't abrupt: the barrier there is that of the mixed layer found, and not of the contact's own crystal and face, and the interface energy includes the heat of that reaction, as far as this thin cell and short search let it go", "the search could add or remove atoms at the chemical potentials given, as if from a reservoir, and the interface energy includes what that gained; had the two crystals been their only source, with pure elements left over, the same cells would give 0.54 J/m², or less if those elements reacted in turn", "the calculated gap is 0.2 to 0.4 eV narrower than the measured one"]}, "run_times": ["structure search with the learned potential PET-MAD (160 atoms): 975 s on 16 vCPUs (AMD EPYC).", "r²SCAN relaxation in our DFT code (160 atoms): 218 s on 16 vCPUs (AMD EPYC).", "r²SCAN single point in our DFT code (160 atoms): 268 s on 60 vCPUs (AMD EPYC)."]}